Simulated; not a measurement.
{"formula": "In3AsSe3", "space_group": "Cm", "property": "point defect", "of": {"defect": "As vacancy"}, "method": {"name": "HSE06 supercell at one k-point, with the atoms held where r²SCAN+rVV10 left them after a search in PBEsol, and corrected for its size", "program": "VASP 6.6.1, with our DFT code for the band gap and the permittivities, and pydefect 0.10.1 for the correction", "known_error": "This sort of defect wasn't checked systematically, but donors' levels deeper than 0.1 eV were 0.3 eV from measured ones on average, and anion vacancies' 0.5 eV; it binds localised holes less deeply than our study in r²SCAN, by up to 2 eV in the widest gaps."}, "notes": ["Charges from −1 to −3 were calculated, in a supercell of 56 atoms whose images lie 11.0 Å apart. There, at one mean-value k-point, away from Γ, VASP relaxed nine defect structures with PBEsol, and then, with r²SCAN+rVV10, the best at each charge that the defect held. A relaxation stops, often at its first step in the second functional, once it is predicted to gain under 4 meV more in the first or 8 meV in the second, and that gain is counted. One that runs out of steps may have up to 50 meV left. The size correction (after Kumagai and Oba) uses a static permittivity of 10.1 to 16.7 by axis, from our DFT code's perturbation theory with r²SCAN. That functional gives this crystal a direct gap of only 0.50 eV, so the permittivity is a rough one, from a coarse k-mesh that avoids the points of high symmetry."], "caution": "Some of these results are doubtful; see the notes after them.", "values": {"host_band_gap_eV": 0.91, "stable_charges": [0, -1], "further_charges_may_be_stable": true, "transition_levels": [{"charges": "0/-1", "above_valence_band_eV": null, "below_conduction_band_eV": null}]}, "structure": {"cell": {"a": 13.842, "b": 4.151, "c": 7.222, "beta": 100.05}, "sites": [["In", "2a", 0, 0, 0], ["In", "2a", 0.2285, 0, 0.7639], ["In", "2a", 0.488, 0, 0.4961], ["As", "2a", 0.4215, 0, 0.8107], ["Se", "2a", 0.1847, 0, 0.0887], ["Se", "2a", 0.6791, 0, 0.5337], ["Se", "2a", 0.9121, 0, 0.2988]], "relaxed_in": "r²SCAN+rVV10", "starting_structure": "a calculated one from the Materials Project"}, "ground_state": {"method": "r²SCAN+rVV10", "program": "our DFT code", "energy_above_hull_meV_per_atom": 18, "magnetic_order": "none"}, "notes_on_the_results": {"notes": ["VASP then ran HSE06 on two of the defect's structures and on the perfect cell, with the atoms held. Those are the states that were stable in r²SCAN or might become so, and the hybrid hasn't tested any other charge. The valence-band top is the perfect cell's highest level, moved by r²SCAN's step from its k-point to the true top, and the gap of 0.9 eV is HSE06's by our DFT code.", "As the Fermi level rises through the gap, the defect's charge goes from 0 to −1. (0/−1) isn't settled: at a charge of 0, the study in r²SCAN, with self-interaction taken out, traps its hole, and the hybrid binds it less than that study does, and by under 0.6 eV if at all, on a structure from that study. It isn't known whether the defect can turn positive.", "Counting from the valence-band top, the study from r²SCAN+rVV10's energies, in the same gap, has (0/−1) at 0.35 eV. That study's energy at a charge of 0 isn't plain r²SCAN's, whose self-interaction tends to spread a carrier. The trapped hole's energy is taken from its orbital, as calculated in the same structure without that carrier.", "At a charge of −1, its 4 nearest In (at first 2.60 to 2.63 Å away) move about 0.35 Å inwards.", "With self-interaction taken out, the study in r²SCAN traps a hole 0.35 eV from the valence-band top, at a charge of 0. Methods can differ by half an eV or more on such a carrier, even on one structure.", "These further numbers aren't settled. A state at a charge of 0 isn't counted, since a carrier is bound less than in r²SCAN with its self-interaction taken out. If it is counted, then by HSE06's own states, at 0 and −1, (0/−1) lies 0.27 eV above the valence-band top.", "No starting structure put a second hole into the first one's distortion, so a state with two may lie lower than any here, which would deepen its level or add one.", "The remaining notes are on the crystal's structure and ground state.", "In r²SCAN+rVV10, a gap as narrow as this crystal's is often half the real one, or less."]}, "run_times": {"this_property": ["Our DFT code, r²SCAN single point, 2 runs (7 atoms): 6 s (48 k-points) and 22 s (200 k-points) on 4 vCPUs (Intel Xeon).", "Our DFT code, r²SCAN single point with band energies, 3 runs (7 atoms): from 18 s (120 k-points, bands at 16 k-points) to 27 s (120 k-points, bands at 194 k-points) on 4 vCPUs, summing to 69 s.", "Our DFT code, HSE06 single point with band energies (7 atoms, 80 k-points, bands at 1 k-point): 2.5 min on 16 vCPUs (AMD EPYC).", "Our DFT code, r²SCAN DFPT permittivity and Born charges with their ground state (7 atoms, 48 k-points): 6.0 min on 4 vCPUs (Intel Xeon Platinum 8488C).", "Our DFT code, r²SCAN DFPT Γ-point phonons with their ground state (7 atoms, 48 k-points): 37 min on 4 vCPUs (Intel Xeon).", "pydefect, finite-size charge corrections, 30 runs: 2 to 3 s each on 4 vCPUs, summing to 70 s.", "Its runs, timed or not, include those on the perfect crystal, and the semilocal search for the defect's structures."]}}